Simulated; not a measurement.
{"fragment": "cyclo[C(CH2CH3)(O)CHCHCHCH]", "formula": "C7H9O", "face": "Ni(111)", "about": "Part of a network of reactions for the thermal atomic layer deposition of Ni on itself. The slab was cut from the crystal at rev-vdW-DF2's lattice (a = 3.497 Å), and is 6.1 Å thick, with its lowest 50% of atoms held. It's a magnet in rev-vdW-DF2, with up to 0.7 μB on an atom, and the learned potentials that proposed its structures take no spin. In rev-vdW-DF2's tests of this slab with Cl, CO and an adatom, a finer k-mesh than the energies' moved an energy of adsorption by up to 0.01 eV (0.8%), a wider cell (where the site was the same) by 0.007 eV (0.4%), and more held layers by 0.01 eV (0.6%), where the percentages are of those energies' mean size. r²SCAN+rVV10 makes the clean slab a stronger magnet than rev-vdW-DF2 does (0.81 μB an atom against 0.65), and can stand apart on it: counted from CH₄ and H₂, it puts a C atom 0.48 eV higher, against at most 0.13 on the pure metals without spin.", "method": "Plane-wave PAW DFT. rev-vdW-DF2 made the structures and vibrations, from starts that learned potentials proposed, and r²SCAN+rVV10, optB88-vdW and RPBE are single points on those structures. optB88-vdW is close kin to rev-vdW-DF2, so their agreement shows little, and RPBE has no dispersion, so it binds large fragments too weakly. A star marks what is adsorbed. Each fragment is alone in its cell on a clean face, where a film that grows is crowded and rough. Energies are electronic, with no zero-point energy unless they say so. The slab is Ni64, with its lowest 32 atoms held, in a cell of 0.85 nm² by 25 Å, with a dipole correction. Its k-mesh is 2×2 shifted for structures and 3×3 shifted for energies, which are extrapolated from a Gaussian smearing of 0.2 eV. Each energy had a search for lower electronic states. rev-vdW-DF2's also tested for a magnet, and the other methods have spin only where it found one. Free molecules and solids were relaxed in rev-vdW-DF2 too, in cells and meshes of their own, and each method has one cutoff for them and the slab. Atoms count as bonded within 1.22 times the sum of their covalent radii plus 0.1 Å, and hollows of different stacking aren't told apart. Wavenumbers are with the slab held still, so by the reduced mass the stretch of a bond to one of its atoms is too low, by up to about half where that atom is much the lighter.", "search": "The learned potential PET-MAD relaxed 112 starts, which were made by docking it at random sites. It then tried 96 changes to the lowest. Another learned potential relaxed 144 more starts. DFT relaxed 5 of the proposed structures.", "known_errors": ["Against 9 binding energies of H, O and small molecules on Ru, Rh and Ir, derived from measurements, the mean absolute error was 0.33 eV (29% of the mean size) in rev-vdW-DF2, 0.49 (43%) in r²SCAN+rVV10, 0.33 (29%) in optB88-vdW and 0.29 (25%) in RPBE. In rev-vdW-DF2, all of them were too strong. RPBE's error is mostly that of NH₃ and two alkanes, which it binds too weakly or not at all. In rev-vdW-DF2, 7 differences between them of over 0.2 eV (0.61 on average) were 25% off, and 100% had the right sign. So rev-vdW-DF2 missed our pass mark (0.2 eV and 25%, with differences under 50% off and 85% right in sign). Trends between faces are barely tested. No measured case had a halogen, a precursor or a large ligand, or was on Mo or a compound.", "A random 75 early fragments were searched again, about three times as hard and from another seed. In rev-vdW-DF2 that found a state over 0.1 eV lower (3% of a mean formation energy) in 6 of them, by at most 0.8 eV. The larger ones among them had had about 50 to 65 starts on PET-MAD, where later ones have 112."], "first_starts_that_became_something_else_on_PET-MAD": {"CH3CH2C(O)CHCHCHCH*": 15, "cyclo[C(CH2CH3)(O)CCHCHCH]* + H*": 5, "[CH3][CH2][C]12[CH][CH][C][CH]1[O]2* + H*": 2, "[CH3][CH2][C]12[CH][CH][CH][CH]1[O]2*": 2, "others": 2}, "formation_energy_eV": {"reaction": "7 CH4(g) + H2O(g) → cyclo[C(CH2CH3)(O)CHCHCHCH]* + 10.5 H2(g)", "rev-vdW-DF2": 6.16, "r²SCAN+rVV10": 6.8, "optB88-vdW": 6.14, "RPBE": 9.08, "range": "2.94 eV, 42% of their mean size (0.66 eV without RPBE)", "signs": "agree"}, "in_rev-vdW-DF2": {"bonded": "O to 2 Ni; C to 1 Ni (×4)", "bonds_to_the_slab_Å": {"O9–Ni(s)": [1.91, 1.98], "C10–Ni(s)": [1.98], "C12–Ni(s)": [2.02], "C14–Ni(s)": [2.07], "C16–Ni(s)": [2.05]}, "own_bonds_Å": {"C1–C5": 1.53, "C5–C8": 1.54, "C8–O9": 1.45, "C8–C10": 1.54, "C10–C12": 1.47, "C12–C14": 1.47, "C8–C16": 1.54, "C14–C16": 1.43}, "bader_charge_e": -0.76, "bader_charges_e": {"C1": 0.03, "C5": 0.05, "C8": 0.47, "O9": -0.99, "C10": -0.14, "C12": -0.12, "C14": -0.11, "C16": -0.13}, "work_function_eV": {"clean": 5.33, "with_it": 4.22}, "d_band_centre_of_the_bonded_atoms_when_clean_eV": -1.46, "moment_of_the_cell_μB": {"clean": 41.45, "with_it": 40.5}, "largest_move_of_a_slab_atom_Å": 0.18, "wavenumbers_cm-1": "70 89 110 124 148 202 241 282 333 383 416 440 476 572 583 624 688 747 770 774 792 883 896 909 925 951 968 1000 1026 1042 1091 1144 1204 1249 1265 1286 1309 1335 1365 1425 1450 1454 2928 2949 2964 3007 3011 3014 3022 3047 3063", "poses_and_their_eV_above_it_on_the_structures_mesh": [["O to 3 Ni; C to 1 Ni (×4)", -0.01], ["O to 2 Ni; C to 1 Ni (×4)", 0.0], ["O to 2 Ni; C to 1 Ni (×4)", 0.03]], "structure_Å": "C1 0.00 0.00 4.86; H2 -1.09 0.04 4.72; H3 0.38 1.03 4.82; H4 0.19 -0.39 5.87; C5 0.67 -0.89 3.81; H6 1.76 -0.93 3.98; H7 0.29 -1.92 3.88; C8 0.47 -0.45 2.34; O9 1.20 -1.43 1.56; C10 -1.01 -0.32 1.97; H11 -1.71 -1.05 2.41; C12 -1.38 1.10 2.00; H13 -2.30 1.45 2.48; C14 -0.13 1.87 2.08; H15 -0.11 2.91 2.41; C16 0.98 0.98 2.09; H17 1.96 1.27 2.49; Ni(s) 1.90 -0.56 0.02; Ni(s) 0.59 -2.66 0.13; Ni(s) -0.78 -0.56 0.01; Ni(s) -1.88 1.58 0.10; Ni(s) 0.64 1.61 0.18"}, "run_times": ["a search for a fragment's poses with the learned potential PET-MAD (81 atoms): 580 s on 16 vCPUs (AMD EPYC).", "relaxations with a learned potential, and not DFT (81 atoms): 31 s on one shared H100.", "rev-vdW-DF2 relaxation of a slab, 6 runs (64 to 81 atoms): 78 to 488 s each on 16 vCPUs (AMD EPYC, Intel Xeon).", "rev-vdW-DF2 single point on a slab, with a search for lower electronic states, 4 runs (64 to 81 atoms): 123 to 244 s each on 16 vCPUs (AMD EPYC, Intel Xeon).", "r²SCAN+rVV10 single point on a slab, with a search for lower electronic states, 2 runs (64 to 81 atoms): 452 to 859 s each on 16 vCPUs (AMD EPYC).", "optB88-vdW single point on a slab, with a search for lower electronic states, 2 runs (64 to 81 atoms): 463 to 766 s each on 16 vCPUs (Intel Xeon).", "RPBE single point on a slab, with a search for lower electronic states, 2 runs (64 to 81 atoms): 149 to 187 s each on 16 vCPUs (AMD EPYC, Intel Xeon).", "rev-vdW-DF2 force constants of an adsorbate by finite differences in the DFT code, 3 runs (81 atoms): 865 to 1,433 s each on 16 vCPUs (AMD EPYC, Intel Xeon)."]}